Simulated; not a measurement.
{"subject": "Segregation of F to the coincidence interface of Ir(111) with O-terminated α-quartz SiO2(0001)", "series": ["Guests at the coincidence interface of Ir(111) with O-terminated α-quartz SiO2(0001), in which the guest changes", "F at the interfaces of Ir (fcc), in which the other material or the faces that meet changes"], "method": "Plane-wave PAW r²SCAN, at a cutoff of 570 eV, with no spin–orbit coupling, zero-point energy or entropy. The periodic cell has 146 sites and one guest for every 0.83 nm² of the interface, 9.8 Å from its images. Its size is fixed, and its second interface, whose atoms are held, is 12.7 Å away across the Ir. The learned potential PET-MAD proposed forms at the interface from 100 starts. r²SCAN relaxed 8 of those forms, mostly the likeliest to be lowest. The perfect crystal, in a cell of 108 sites, was searched likewise. The starts had the guest both on sites and in holes, and an atom that it replaces goes to the perfect crystal. One of the forms at the interface came instead from our search for this guest's hops. A guest beside a vacancy wasn't tried, and a large one may lie lower there. Nor was it tried on the sites of the SiO2 or inside that, where it may lie lower. Relaxations ran to 0.015 eV/Å, looser than the program's default, on 6 k-points with a Gaussian smearing of 0.25 eV. Each energy is a single point on 31 k-points, at a smearing of 0.15 eV, with a search for lower electronic states, extrapolated to no smearing. In those the program solves a few k-points and interpolates to the rest, which isn't its default, and the search's trials take a coarser mesh. The other cells' meshes are about as dense. The other methods are such single points on r²SCAN's lowest structures, scaled to their own volume of Ir: PBEsol (510 eV, lengths × 0.9959) and RPBE (510 eV, lengths × 1.011). Neighbours are an element's atoms up to 1.25 times as far as its nearest. A segregation energy is a form's energy less that of the guest's lowest form in the perfect crystal, so a negative one means that the interface binds it. Whether the guest would dissolve or precipitate isn't tested.", "known_errors": "In our tests on 6 cases at interfaces, twice the area moved the lowest segregation energy by 0.04 eV on average (8% of the mean size, and at most 0.11 eV), and the change in the work of separation by 0.07 eV on average (8% of the mean size, and at most 0.18 eV). Harder searches on other potentials found a form over 0.05 eV lower, in the bulk or at the interface, in none of 20 random cases, and on the faces in 4 of 20. None of those tests had a compound wire or SiO2. ", "lab_check": "Too few measurements could be compared to pass or fail our segregation energies at interfaces. Against the only one, a loosely measured enthalpy at Al's interface with Al₂O₃, r²SCAN bound the guest too weakly, by 57% of the measured size.", "clean_interface": {"method": "r²SCAN", "surface_cells_of_wire_and_partner": [13, 4], "angle_between_their_shortest_lattice_vectors_deg": 13.9, "wire_strain_percent": 0, "partner_principal_strains_percent": [-0.4, -0.4], "wire_thickness_A": 12.7, "partner_thickness_A": 11.1, "wire_atoms_in_a_full_layer": 13, "wire_atoms_added_at_the_interface": 0, "wires_outer_layers": [{"atoms": 13, "spacing_from_the_partners_first_layer_A": 1.86}], "pairs_across_the_interface": {"Ir-O": {"shortest_A": 1.94, "within_2.48_A": {"pairs_per_nm2": 14.4, "mean_A": 2.1}}, "Ir-Si": {"shortest_A": 3.01, "within_3.02_A": {"pairs_per_nm2": 1.2, "mean_A": 3.01}}}, "work_of_parting_one_layer_within_the_wire_J_m2": 5.17, "bonds_that_the_partners_bare_face_formed_A": {"O-O": [1.6, 1.61, 1.61, 1.61]}, "partner": "Every layer of it has distorted, by 0.25 to 0.74 Å.", "found_by": "learned potentials' searches over translations and the number of the wire's atoms, with the lowest forms relaxed in r²SCAN. The orientation and termination were chosen, and the interface was kept sharp."}, "doubts": ["Some of these results are doubtful; see the notes after them."], "in_the_perfect_crystal": [{"form": "in place of Ir", "r²SCAN": {"site_without_the_guest": {"neighbours": "12 Ir at a mean 2.72 Å", "Voronoi_volume_A3": 14.2}, "guest_off_that_site_A": 0.55, "guest_to_neighbours_A": {"Ir": [2.35, 2.35, 2.35, 2.79, 2.79, 2.79, 2.79, 2.79, 2.79]}, "guest_Voronoi_volume_A3": 14.2, "largest_move_of_the_host_A": 0.06, "guest_Bader_charge_e": -0.66}}], "at_the_interface": [{"form": "interstitial, 0.9 Å from the plane, towards the SiO2", "such_places_per_nm2": 1.2, "note": "The boundary slid or rebuilt around the guest, so this energy belongs to the cell's coverage and not to a lone atom.", "r²SCAN": {"nearest_site_of_the_clean_cell_A": 1.5, "guest_to_neighbours_A": {"Ir": [1.9], "O": [2.47, 2.59, 2.73, 2.74, 2.77, 2.79, 2.85, 3.05], "Si": [2.58, 2.82, 2.94]}, "guest_Voronoi_volume_A3": 13.8, "largest_move_of_the_host_A": 1.49, "guest_Bader_charge_e": -0.59, "segregation_energy_eV": -4.04}}, {"form": "interstitial, 0.9 Å from the plane, towards the SiO2", "such_places_per_nm2": 1.2, "r²SCAN": {"nearest_site_of_the_clean_cell_A": 1.8, "guest_to_neighbours_A": {"Ir": [1.92], "O": [2.49, 2.53, 2.6, 2.68, 2.69, 2.82]}, "guest_Voronoi_volume_A3": 14.4, "largest_move_of_the_host_A": 0.84, "guest_Bader_charge_e": -0.6, "segregation_energy_eV": -3.94}}, {"form": "interstitial, 0.9 Å from the plane, towards the SiO2", "such_places_per_nm2": 1.2, "r²SCAN": {"nearest_site_of_the_clean_cell_A": 1.57, "guest_to_neighbours_A": {"Ir": [1.9], "O": [2.41, 2.54, 2.58, 2.61, 2.75, 2.77], "Si": [2.44, 2.9]}, "guest_Voronoi_volume_A3": 13.4, "largest_move_of_the_host_A": 0.88, "guest_Bader_charge_e": -0.6, "segregation_energy_eV": -3.91}}, {"form": "interstitial, 0.9 Å from the plane, towards the SiO2", "such_places_per_nm2": 1.2, "r²SCAN": {"nearest_site_of_the_clean_cell_A": 1.67, "guest_to_neighbours_A": {"Ir": [1.93], "O": [2.47, 2.53, 2.57, 2.64, 2.68, 2.84]}, "guest_Voronoi_volume_A3": 14.6, "largest_move_of_the_host_A": 0.89, "guest_Bader_charge_e": -0.59, "segregation_energy_eV": -3.82}}, {"form": "off its site, on the plane, with one Ir site left empty 1.6 Å away", "such_places_per_nm2": 1.2, "r²SCAN": {"site_without_the_guest": {"neighbours": "1 O at a mean 2.06 Å and 9 Ir at a mean 2.70 Å", "Voronoi_volume_A3": 13.9}, "guest_off_that_site_A": 1.63, "guest_to_neighbours_A": {"Ir": [2.02, 2.18], "O": [2.43, 2.6, 2.62, 2.67, 3.02], "Si": [2.52]}, "guest_Voronoi_volume_A3": 14.3, "largest_move_of_the_host_A": 0.77, "guest_Bader_charge_e": -0.64, "segregation_energy_eV": -3.62}}, {"form": "off its site, on the plane, with one Ir site left empty 1.6 Å away", "such_places_per_nm2": 1.2, "r²SCAN": {"site_without_the_guest": {"neighbours": "9 Ir at a mean 2.69 Å, 5 O at a mean 3.34 Å and 1 Si at a mean 3.52 Å", "Voronoi_volume_A3": 16.2}, "guest_off_that_site_A": 1.55, "guest_to_neighbours_A": {"Ir": [2.06, 2.15], "O": [2.57, 2.68, 2.88, 2.89, 2.96, 3.02]}, "guest_Voronoi_volume_A3": 16.5, "largest_move_of_the_host_A": 0.23, "guest_Bader_charge_e": -0.62, "segregation_energy_eV": -3.55}}, {"form": "in place of Ir, 0.1 Å from the plane", "such_places_per_nm2": 1.2, "r²SCAN": {"site_without_the_guest": {"neighbours": "2 O at a mean 2.61 Å and 9 Ir at a mean 2.70 Å", "Voronoi_volume_A3": 14.7}, "guest_off_that_site_A": 1.38, "guest_to_neighbours_A": {"Ir": [2.06, 2.11], "O": [2.55, 2.76, 2.79, 2.83, 3.17]}, "guest_Voronoi_volume_A3": 16.2, "largest_move_of_the_host_A": 0.61, "guest_Bader_charge_e": -0.62, "segregation_energy_eV": -3.41}}], "lowest_form": {"segregation_energy_eV": {"r²SCAN": -3.94, "PBEsol": -4.1, "RPBE": -3.7}, "agreement": "The methods agree on the sign. In r²SCAN, PBEsol and RPBE the interface binds the guest. They span 0.40 eV, or 10% of the largest."}, "cohesion": {"method": "The cell is parted between its two materials by 13 Å of vacuum, with a dipole correction, and relaxed. The change in the work of separation is the guest's energy on the faces less that in its lowest form at the interface (Rice and Wang's measure), so a positive one strengthens it and a negative one embrittles it. This is ideal brittle parting, with no plasticity, and it matters only as far as the guest gathers there. r²SCAN relaxed 3 of the potential's forms on the faces. The two materials stay joined at the cell's second interface.", "lab_check": "This sort missed its lab check, of the sign of a guest's effect on adhesion. With the guest in the lowest form that counted on either face, r²SCAN (in some cases r²SCAN+rVV10) had the right sign in 12 of 13 cases where it lowers a measured adhesion, and in 6 of 11 where it raises one (3 of 11 before we found values on oxides' faces unsound, and stopped counting them). With the guest kept on the wire's face those were 9 of 13 and 9 of 11. Most of the measurements are loose, and a bare face can be far more reactive than a real one.", "doubts": ["The bare oxygen-rich face is far more reactive than a real one, and the lowest way of pairing its oxygens wasn't searched for.", "Some of these results are doubtful; see the notes after them."], "with_the_guest_on_the_face_of_the_wire": {"form": "added, 2.0 Å beyond the outermost plane of the face of Ir", "r²SCAN": {"guest_to_neighbours_A": {"Ir": [1.94]}, "largest_move_of_the_host_A": 0.06, "guest_Bader_charge_e": -0.59, "change_in_work_function_eV": 0.42, "segregation_energy_eV": -4.34}, "change_in_work_of_separation_eV_per_guest": {"r²SCAN": -0.4, "PBEsol": -0.39, "RPBE": -0.64}, "at_this_coverage": {"r²SCAN": {"J_m2": -0.08, "percent_of_the_clean_work": -2.2}}, "agreement": "The methods agree on the sign. In r²SCAN, PBEsol and RPBE it lowers the work of this parting, which may not be the easiest. They span 0.25 eV, or 39% of the largest."}, "with_the_guest_on_the_face_of_the_other_material": "No value is given. That parting may be the easier one.", "notes_on_the_results": {"doubts": ["So its faces are metastable, and the value of a guest that disturbs them is unsure by up to about 3.6 eV."]}}, "structure": {"about": "The lowest form at the interface, relaxed in r²SCAN, in Å, from the guest outwards. The interface is normal to z.", "cell": [[9.515, 2.354, 0.0], [-6.797, 7.063, 0.0], [0.9, 0.048, 23.887]], "atoms": "F 0.00 0.00 0.00; Ir -0.08 -0.06 -1.92; O -0.04 -2.48 -0.20; O -1.21 1.28 1.81; O -2.58 -0.38 0.02; O 2.67 0.05 0.13; O 1.31 2.35 0.06; Si 2.18 1.35 0.99; O 1.37 0.88 2.30; Si -2.53 0.91 0.98; Si -0.12 0.72 2.85; Ir 1.27 2.28 -1.87; Ir 2.66 -0.08 -1.82; Ir 1.25 -2.39 -1.89; Ir -1.53 2.28 -1.85; O -0.37 -0.83 3.25; Ir -2.80 -0.15 -1.89; Ir -1.39 -2.46 -1.87; O -2.72 2.23 -0.04; O 1.83 -2.67 1.64; Si 0.66 -3.48 0.89; O -3.66 0.61 2.07; Ir 1.27 0.70 -4.02; Ir -1.47 0.69 -4.02; O 3.42 2.23 1.55; Ir -0.11 -1.65 -4.07; O -0.28 1.59 4.20; O -0.39 -4.08 1.93; Si 3.19 -2.51 2.54; Si -0.87 -1.56 4.60; O 3.22 -1.25 3.56; Ir -0.12 3.03 -3.98; Ir 3.95 -2.43 -1.91; Ir -4.18 2.31 -1.58; Ir 2.62 -1.66 -4.02; Ir -2.81 -1.70 -4.00; O 4.40 -2.35 1.50; Si -1.61 -4.04 2.99; O 0.86 3.88 3.53; O 5.34 -0.21 0.13; O -1.25 -3.07 4.22; Si 0.31 2.99 4.76; Ir 5.35 -0.12 -1.82; O -2.12 -0.76 5.21; Ir 2.61 3.03 -4.05; Ir 3.99 0.66 -4.01; Si -5.02 0.06 2.73; Ir -2.84 3.03 -4.04; Ir -5.51 -0.11 -1.92; Ir -4.16 0.68 -4.04; Ir 1.28 -4.02 -4.05; O -3.51 3.20 3.42; Ir -1.46 -4.05 -3.99; O 4.63 1.01 3.52; O 0.28 -1.59 5.75; Si 5.71 -1.53 1.00; Si 4.02 -0.15 4.46; O -5.64 2.29 -0.05; O 2.95 0.46 5.52; Ir -0.11 1.48 -6.25; Ir 1.26 -0.88 -6.24; Ir -1.47 -0.87 -6.25; O -3.22 1.60 5.43; O 1.52 2.68 5.76; Si -4.32 2.31 4.50; O -5.33 1.23 3.81; Si -2.45 0.44 6.23; O -0.90 3.76 5.51; O 1.53 -3.84 5.41; Ir 5.35 -1.67 -4.03; Ir 2.61 1.48 -6.25; Ir -2.83 1.48 -6.24; Ir -0.11 -3.23 -6.26; O 6.57 -1.10 2.30; O 6.65 -2.49 0.10; Si 2.33 1.54 6.55; O -1.13 1.00 6.96; Si 1.12 -2.74 6.51; Ir 6.71 -2.46 -1.84; Ir -6.81 2.22 -1.90; Ir 1.26 3.83 -6.24; Ir 3.98 -0.86 -6.26; Ir -1.47 3.83 -6.25; O 5.29 -0.79 5.24; Ir 2.61 -3.24 -6.23; Ir -4.19 -0.86 -6.25; Ir -2.83 -3.24 -6.24; O 1.37 0.83 7.64; O 2.44 -2.07 7.13; O -3.40 -0.15 7.38; Si -0.14 0.71 8.20; O 0.28 -3.43 7.70; O 3.53 2.28 7.32; Ir -0.12 -0.10 -8.48; Ir -5.55 1.48 -6.26; Si 5.91 -1.87 6.27; Ir 2.61 -0.09 -8.45; Ir 1.24 2.26 -8.49; Ir -1.47 2.26 -8.46; Ir 1.24 -2.43 -8.47; Ir -1.47 -2.45 -8.45; Ir -2.83 -0.09 -8.49; O -0.42 -0.69 8.96; Si -1.17 -4.01 8.11; Si 3.57 -2.06 8.26; O 5.01 -1.86 7.60; Si -4.71 0.13 8.25; O -0.42 1.89 9.36; Ir 3.96 -2.45 -8.48; Ir -4.20 2.27 -8.50; O -1.99 -3.00 9.09; O 3.33 -0.81 9.30; O 1.75 4.01 8.93; Ir 5.33 -0.09 -8.48; Ir -5.55 -0.09 -8.47; O 7.44 -1.66 6.75; O -4.71 1.54 9.03; O 3.61 -3.42 9.13; O 4.84 1.33 9.42; Ir -1.48 0.70 -10.67; Ir 1.23 0.72 -10.72; Ir -0.13 -1.63 -10.72; Ir -0.55 -0.82 10.96; Ir 6.68 -2.44 -8.47; Ir 2.58 -1.67 -10.65; Ir -0.10 3.07 -10.68; Ir -6.92 2.26 -8.48; Ir 0.77 1.55 11.04; Ir -2.83 -1.63 -10.74; Ir 2.15 -0.85 11.01; Ir -1.90 1.51 11.04; Ir 3.95 0.70 -10.63; Ir -2.84 3.05 -10.66; Ir -1.50 -3.99 -10.71; Ir 0.78 -3.16 11.06; Ir -4.20 0.72 -10.74; Ir -3.36 -0.83 11.04; Ir -1.97 -3.14 11.01; Ir 3.49 1.54 11.05; Ir -0.60 3.91 11.09; Ir 2.08 3.92 10.92; Ir 3.49 -3.23 11.08; Ir -4.70 1.56 11.00; Ir 4.79 -0.88 11.06; Ir 5.32 -1.63 -10.74; Ir -5.58 3.05 -10.68; Ir -6.93 0.72 -10.73"}, "notes_on_the_results": {"doubts": ["A form at the interface that relaxed about 0.1 eV lower isn't counted, since in it the host slid or rebuilt."]}, "run_times": ["relaxations with the learned potential PET-MAD, which propose the guest's sites, 4 runs (108 to 146 atoms): 100 to 1,313 s each on 16 vCPUs (AMD EPYC, Intel Xeon).", "r²SCAN relaxation, 5 runs (108 to 109 atoms): 135 to 604 s each on 8 vCPUs (AMD EPYC).", "r²SCAN single point, with a search for lower electronic states, in the DFT code (108 atoms): 302 s on 16 vCPUs (AMD EPYC).", "r²SCAN single point, with a search for lower electronic states, in the DFT code (108 atoms): 50 s on one H100.", "PBEsol stresses of the perfect crystal, for its lattice, in the DFT code (1 atoms): 5 s on 16 vCPUs (AMD EPYC).", "PBEsol single point, with a search for lower electronic states, in the DFT code, 6 runs (108 to 147 atoms): 22 to 39 s each on one H200.", "RPBE stresses of the perfect crystal, for its lattice, in the DFT code (1 atoms): 5 s on 16 vCPUs (AMD EPYC).", "RPBE single point, with a search for lower electronic states, in the DFT code, 3 runs (108 to 147 atoms): 24 to 43 s each on one H200.", "RPBE single point, with a search for lower electronic states, in the DFT code, 3 runs (108 to 146 atoms): 26 to 38 s each on one H100.", "r²SCAN relaxation, 3 runs (146 to 147 atoms): 18 to 27 s each on one H100.", "r²SCAN relaxation, 13 runs (146 to 147 atoms): 400 to 795 s each on 16 vCPUs (AMD EPYC, Intel Xeon).", "r²SCAN single point, with a search for lower electronic states, in the DFT code, 10 runs (146 to 147 atoms): 50 to 72 s each on one H200.", "r²SCAN relaxation, 5 runs (146 to 147 atoms): 17 to 25 s each on one H200."]}